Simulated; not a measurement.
{"property": "XPS core-level shifts at a defect", "host": "silicon", "formula": "Si", "space_group": "Fd-3m", "defect": "an interstitial H next to an interstitial N", "symbol": "H_i–N_i(0)", "charge": 0, "series": ["Core-level shifts of N in silicon", "Core-level shifts of the host's atoms around an interstitial guest next to an interstitial H in silicon"], "method": "Every value is calculated by DFT, and not measured, in the plane-wave PAW program VASP 6.6.1. The cell has 216 sites, on a lattice from r²SCAN in our DFT code, with one mean-value k-point, a cutoff of 410 eV and the PAW files H, N and Si_GW. The start is the lowest state of this charge in an earlier search of many sites, shapes and spins, in r²SCAN and HSE06. Its relaxation is in the meta-GGA r²SCAN, as a closed shell. That state's bonds, charges and core levels are used to choose at most three atoms, within 5.5 Å of the defect. On that structure, r²SCAN, the screened hybrid HSE06 and the GGA PBEsol give each one's binding energy as the difference of two total energies (ΔSCF), without and with a whole core hole. Its electron leaves the cell, the valence electrons relax, and the atoms and the other core electrons are held. The hole has no spin, and there is no spin–orbit coupling. Such an energy holds a constant of the PAW file, so only its shift is given, from a reference in the same supercell. Our own code aligns each cell with the perfect one by its far atoms' core levels, and takes out the potential of a charged defect's images, as Kumagai and Oba's point charges (Phys. Rev. B 89, 195205) in the crystal's calculated static permittivity. The warm-ups start from neutral atoms' density, which in a charged cell draws a harmless warning from VASP's mixer (BRMIX).", "definitions": "A positive shift is to a higher binding energy. It's that between two peaks of one sample, with one Fermi level, in the limit of few defects. A defect that moves the Fermi level also moves all the peaks together, which isn't counted. A charged defect's own potential is counted, with no screening by free carriers or by a nearby defect of the other sign. The initial-state part is from the Kohn–Sham core level in the ground state, and the screening part is the rest, which is negative where the electrons screen the hole better than at the reference. The final state is the one that an SCF with a closed shell reached, and there are no satellites, widths or intensities. Few atoms lie beside a dilute defect, so a shift doesn't show that its peak could be seen. A small v is a vacancy.", "lab_check": "This method missed its lab check, whose mark was a mean miss of 25%. On 36 shifts of a host's atom with one or two known bonds changed, r²SCAN's mean miss was 0.63 eV, or 56% of the measured shifts' mean size (59% in HSE06 and 52% in PBEsol). Of the 34 that were measured at 0.3 eV or more, it gave 33 the right sign and 1 almost no shift, but it gave the smaller shift of Si–H in silicon the wrong sign. All are lines of O, C, Si, Ge or As, so no metal's line was checked, and none was measured at a lone defect in a bulk crystal. They are of the same bond at a surface, at an interface or in a film, where its strain, screening and charge differ. Our shift was too large in 13 of the 14 where our defect was charged (mostly O–H), and too small in 15 of the 22 where it was neutral. On 6 shifts between two forms of a guest, mostly in heavily doped or implanted samples, r²SCAN's mean miss was 2.55 eV (89%), with every sign right. Most of that miss is from two shifts in SiO₂ between forms of opposite charge, which it made about 2.5 times too large.", "known_error": "In our tests in r²SCAN, a cell about twice as large moved 35 shifts at 16 charged defects by a mean 0.02 eV (1.5% of their mean size) and at most 0.08, and 12 shifts at 6 neutral ones by a mean 0.04 eV (6%) and at most 0.15, at a deep defect in silicon. A cutoff of 600 eV with harder PAW files for the light elements moved 20 shifts by a mean 0.01 eV (0.7%). Like atoms' core levels in the perfect cells differ by up to 0.04 eV, and mostly by under 0.01, so a shift of under 0.1 eV means little. Searching 61 defects again, with three times the random moves, found a lower state at 7 of their 183 stable charges (4%).", "notes": ["H has no core level.", "With one k-point, atoms that should be alike beside a deep defect in silicon can differ in their places and shifts, and the most shifted of them is the one given. ", "In our tests on a few gas molecules, the frozen core of this PAW file for Si made Si 2p shifts about 10% larger than all-electron ΔSCF's in PySCF with bonds to F or Cl, and about 20% with bonds to O.", "In the lab check, r²SCAN gave this defect's N with 1 H at 1.02 Å and 2 Si at 1.70 to 1.71 Å a 1s shift of +0.14 eV from N_i–N_i(0)'s line."], "lines": [{"line": "N 1s", "atom": "N1", "which": "the defect's own N", "neighbours_in_r²SCAN": "1 H at 1.02 Å and 2 Si at 1.70 to 1.71 Å", "against": "the line of N_Si(-1) in the same crystal", "shift_eV": {"r²SCAN": 0.03, "HSE06": -0.03, "PBEsol": -0.01}, "agreement_between_methods": "The three methods agree that it's within 0.1 eV of zero. They span 0.06 eV.", "parts_in_r²SCAN_eV": {"initial_state": -0.67, "screening": 0.7}, "alignment_and_images_included_in_r²SCAN_eV": 0.26, "reference_sites_in_r²SCAN": [{"neighbours": "3 Si at 1.83 Å"}]}, {"line": "Si 2p", "atom": "Si4", "which": "the Si whose bonds the defect changes most, or one of several such, which is on or near a site of its own, 1.7 Å from the nearest part of the defect", "neighbours_in_r²SCAN": "1 N at 1.71 Å and 3 Si at 2.32 to 2.34 Å", "against": "the line of Si in the perfect crystal", "shift_eV": {"r²SCAN": 0.17, "HSE06": 0.15, "PBEsol": 0.13}, "agreement_between_methods": "The three methods agree on the sign. They span 0.04 eV, or 27% of their mean size.", "parts_in_r²SCAN_eV": {"initial_state": -0.05, "screening": 0.22}, "alignment_and_images_included_in_r²SCAN_eV": 0.02, "reference_sites_in_r²SCAN": [{"neighbours": "4 Si at 2.36 Å"}]}, {"line": "Si 2p", "atom": "Si9", "which": "of the Si at and around the defect, the one with the largest initial-state shift, which is on or near a site of its own, 3.1 Å from the nearest part of the defect", "neighbours_in_r²SCAN": "4 Si at 2.32 to 2.37 Å", "against": "the line of Si in the perfect crystal", "shift_eV": {"r²SCAN": -0.22, "HSE06": -0.22, "PBEsol": -0.2}, "agreement_between_methods": "The three methods agree on the sign. They span 0.02 eV, or 9% of their mean size.", "parts_in_r²SCAN_eV": {"initial_state": -0.21, "screening": -0.01}, "alignment_and_images_included_in_r²SCAN_eV": 0.02, "reference_sites_in_r²SCAN": [{"neighbours": "4 Si at 2.36 Å"}]}], "structure_in_r²SCAN": {"shape": "One N lies between the sites, with 1 H at 1.02 Å and 2 Si at 1.70 to 1.71 Å. One H lies between the sites, with 1 N at 1.02 Å and 6 Si at 2.23 to 2.57 Å. Those two atoms are 1.02 Å apart. Of the host's other atoms, these have drawn apart: Si–Si from 2.36 to 3.25 Å.", "largest_force_eV_per_Å": 0.01, "triplet_above_the_closed_shell_at_this_structure_and_k_point_eV": 1.1, "nearest_and_most_shifted_atoms": {"columns": "atom, x, y and z (Å from the defect's middle), and initial-state shift (eV; N 1s and Si 2p) from its own site in the perfect crystal, or for one of the defect's own atoms from its reference", "rows": ["N1 0.372 0.348 0.016 -0.67", "H2 -0.372 -0.348 -0.015 –", "Si3 1.690 -0.250 -0.883 -0.05", "Si4 -0.180 1.628 1.002 -0.05", "Si5 0.189 -1.502 -2.168 -0.17", "Si6 -2.606 -1.294 0.763 +0.12", "Si7 -1.222 -2.678 -0.638 +0.12", "Si8 -1.417 0.112 2.284 -0.18", "Si9 -1.360 2.883 -0.566 -0.21", "Si10 2.941 -1.420 0.699 -0.21", "Si11 2.878 1.387 -2.033 -0.11", "Si12 -2.582 1.392 -1.943 +0.07", "Si13 1.465 2.797 2.152 -0.09", "Si14 -1.216 0.014 -3.324 +0.06", "Si15 1.461 -2.658 2.072 +0.06", "Si16 0.088 -1.291 3.452 +0.06", "Si17 1.519 -2.839 -3.480 -0.14", "Si18 -2.759 1.441 3.596 -0.15"]}, "references": {"N_Si(-1)": "One N lies 0.76 Å from a 4-fold site of Si, with 3 Si at 1.83 Å."}, "primitive_cell_Å": ["0.0000 2.7221 -2.7221", "-2.7221 -2.7221 0.0000", "0.0000 2.7221 2.7221"], "supercell_matrix": [[-3, -6, -3], [-3, 0, 3], [-3, 0, -3]], "nearest_image_Å": 16.3}, "run_times": ["r²SCAN relaxation in VASP, with core levels, a triplet's single point and Bader charges (218 atoms): 1,502 s on 16 vCPUs (AMD EPYC).", "r²SCAN relaxation of the perfect cell in VASP, with core levels and Bader charges (216 atoms): 645 s on 16 vCPUs (AMD EPYC).", "r²SCAN relaxation in VASP, with core levels and a triplet's single point (216 atoms): 1,553 s on 16 vCPUs (AMD EPYC).", "r²SCAN single point in VASP, and its Bader charges in critic2 (216 atoms): 600 s on 16 vCPUs (AMD EPYC).", "r²SCAN single points without a core hole and with each, in VASP, from a semilocal warm-up, 3 runs (216 to 218 atoms): 972 to 2,383 s each on 16 vCPUs (AMD EPYC).", "HSE06 single point without a core hole, in VASP, from a semilocal warm-up, 3 runs (216 to 218 atoms): 1,399 to 2,092 s each on 16 vCPUs (AMD EPYC).", "HSE06 single point with a core hole, in VASP, from a semilocal warm-up, 5 runs (216 to 218 atoms): 1,276 to 1,741 s each on 16 vCPUs (AMD EPYC, Intel Xeon).", "PBEsol single points without a core hole and with each, in VASP, from a semilocal warm-up, 3 runs (216 to 218 atoms): 415 to 1,409 s each on 16 vCPUs (AMD EPYC).", "PBEsol single point without a core hole, in VASP, from a semilocal warm-up (216 atoms): 205 s on 16 vCPUs (AMD EPYC)."]}